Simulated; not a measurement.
{"property": "hyperfine couplings of a paramagnetic defect, as ESR and ENDOR would see them", "host": "monoclinic ZrO₂", "formula": "ZrO2", "defect": "S on a site of O", "symbol": "S_O", "charge": 1, "spin_S": "1/2", "lies_on": "site 2 of O's 2 kinds (3 Zr at a mean 2.09 Å in the crystal)", "method": "Every coupling is calculated by DFT, and not measured, in the plane-wave PAW program VASP 6.6.1 (a patched build), with the tensors as in Szász, Hornos, Marsman and Gali (Phys. Rev. B 88, 075202). Each is under its method's name: the screened hybrid HSE06; DD-PBE0, an unscreened hybrid with a share of 1/ε∞ = 0.206 of exact exchange (with ε∞ from r²SCAN in our DFT code); the meta-GGA r²SCAN; or the GGA PBEsol. With less exact exchange a trapped carrier tends to spread further. The cell has 144 sites, on r²SCAN's lattice from our DFT code, with the Γ point alone, a cutoff of 400 eV and the PAW files O, S_GW and Zr_sv_GW. The starting structure and the spin came from an earlier search over sites, shapes and spins, in r²SCAN and HSE06 in our DFT code. HSE06 relaxed it at that spin, aiming at forces under 0.05 eV/Å. Each method was then made self-consistent at that one structure and spin, from HSE06's orbitals. The contact term includes VASP's perturbative term for the core's polarisation at O, which VASP finds with a GGA's potential in every method. It leaves out the frozen core's polarisation at S and Zr. The calculation is scalar-relativistic, with no spin–orbit coupling, and so has no g shift and no orbital term. It has no vibrations either. Nuclear spins, moments and abundances are from EasySpin's table, after Stone (IAEA INDC(NDS)-0658 and 0650).", "lab_check": "For nuclei other than transition-metal guests' own, the method passed its check against 73 measured couplings of 45 centres: HSE06's median error in a coupling's size was 7%, with 65 within 30%. DD-PBE0's was 7%, r²SCAN's 10% and PBEsol's 19%. HSE06's median error in 16 measured quadrupole couplings' sizes was 8%, and 58 of 71 centres had the point group of their source's model. Signs weren't checked, and many of the measured values were read from abstracts or from others' tables. Another 8 measured centres have no finished calculation.", "known_error": "In tests in HSE06 on a few centres, the largest coupling of the atom with the most spin changed by up to 7% in a cell twice as large (5 centres, in SiC, AlN, Si₃N₄ and HfO₂), by up to 3% with a higher cutoff and finer grids (9 centres), and by under 1% when relaxed further (10). In the first two of those tests, weaker couplings changed by up to 11% and 6%. All of those were at the Γ point. For five more centres in smaller cells of InGaZnO₄, In₂O₃ and ZnO, three of them at a mean-value point, the higher cutoff and finer grids changed none by over 4%. In narrower gaps the spin reaches further, and the errors are larger: for Se⁺ in Si, in PBEsol, 512 sites on a mesh changed the nearest Si's coupling by about 20%, and a weaker one by over a factor of two. Each PAW file was tested on a few small radicals or free ions, against all-electron X2C in PySCF in the same functional, with the coupling's operator by our own code. Each isotope below has VASP's error in a for the worst test with s-like spin, and for the worst with pure p or d spin, whose a comes from polarisation alone, where there was such a test. Those errors are percentages of the all-electron HSE06 value, and a positive one lies on the side away from zero. With p or d spin, much of r²SCAN's and PBEsol's difference from HSE06 in a is this error in the core's treatment, so b and the atoms' spins compare the functionals more fairly. The field gradients weren't tested in that way. Quadrupole couplings of B, Zn, Ga, Ge and In may be somewhat off. Searching 47 defects again, with three times the random moves, found a state that was over 0.1 eV lower at 5 of their 154 stable charges (3%), all in oxides.", "definitions": "Couplings are for H = S·A·I, with the state's whole spin S, and include the sign of the isotope's magnetic moment. The isotropic part a is the contact term. The axial part b is half of the dipolar principal value of largest size, so an axial tensor has a + 2b along its axis and a − b across it. At g = 2, 28.0 MHz splits a line by 1 mT. Vzz is the electric field gradient's principal value of largest size, and η is |Vxx − Vyy|/|Vzz|. In the methods other than HSE06, b and Vzz are from the principal values whose axes lie nearest to HSE06's. An atom's spin is the net spin, in electrons, of all the space that is nearer to it than to any other atom, so a vacancy's is shared among its neighbours. The parts by angular momentum are those within its PAW sphere, which misses much of a diffuse orbital and can take in some of a neighbour's. Places are in Å from the defect's middle. They and the axes are in the Cartesian frame of the primitive cell below. A small v is a vacancy.", "notes": ["In the search this charge was never the lowest, at any Fermi level in the gap, so it would be seen only out of equilibrium, as after light or irradiation.", "A small a of Zr is rough, and wasn't used in finding the point group. The couplings were calculated with VASP's fine grid doubled. "], "structure_in_HSE06": {"in_words": "One S lies between the sites, with 7 O at 2.34 to 2.95 Å and 4 Zr at 2.45 to 2.94 Å. A 3-fold site of O is empty, 1.04 Å from the S.", "atoms_as_element_x_y_z_spin": ["S 0.14 -0.22 -0.45 0.55", "Zr 0.65 -0.49 2.43 0.02", "O 0.38 1.24 -2.27 0.28", "Zr -2.13 -0.98 0.14 0.00", "Zr 1.23 1.98 -0.32 0.01", "O 2.08 0.74 1.38 0.01", "O -1.12 -1.48 1.99 0.03", "O -0.86 -2.61 -0.47 0.03", "O -0.55 1.06 3.00 0.00", "Zr 1.48 -0.45 -2.86 -0.01", "O -0.65 2.80 -0.52 0.00", "O 2.72 0.68 -1.27 0.00", "O 1.69 -2.00 1.15 0.05", "O 2.20 -1.95 -1.50 0.00", "O -2.60 0.59 -1.24 0.01"]}, "spin_on_all_atoms_by_element": {"HSE06": {"O": 0.43, "S": 0.55, "Zr": 0.02}, "DD-PBE0": {"O": 0.43, "S": 0.54, "Zr": 0.03}, "r²SCAN": {"O": 0.45, "S": 0.53, "Zr": 0.02}, "PBEsol": {"O": 0.46, "S": 0.49, "Zr": 0.04}}, "isotopes": {"³³S": {"I": "3/2", "γ/2π_MHz/T": 3.272, "Q_barn": -0.0678, "natural_abundance_percent": 0.76, "tests_on_radicals": {"with s-like spin": {"all_electron_a_in_HSE06_MHz": 230, "VASP's_error_percent": {"HSE06": 1, "r²SCAN": -3, "PBEsol": 3}}, "with pure p spin": {"all_electron_a_in_HSE06_MHz": 34.3, "VASP's_error_percent": {"HSE06": -1, "r²SCAN": -18, "PBEsol": 18}}, "VASP's_error_in_b_in_HSE06_percent": 0}}, "¹⁷O": {"I": "5/2", "γ/2π_MHz/T": -5.774, "Q_barn": -0.0256, "natural_abundance_percent": 0.038, "tests_on_radicals": {"with s-like spin": {"all_electron_a_in_HSE06_MHz": -275, "VASP's_error_percent": {"HSE06": 3, "r²SCAN": 15, "PBEsol": 6}}, "with pure p spin": {"all_electron_a_in_HSE06_MHz": -58.8, "VASP's_error_percent": {"HSE06": 5, "r²SCAN": 69, "PBEsol": 19}}, "VASP's_error_in_b_in_HSE06_percent": 2}}, "⁹¹Zr": {"I": "5/2", "γ/2π_MHz/T": -3.975, "Q_barn": -0.176, "natural_abundance_percent": 11.22, "tests_on_radicals": {"with pure d spin": {"all_electron_a_in_HSE06_MHz": 241, "VASP's_error_percent": {"HSE06": 16, "r²SCAN": 58}}, "with s-like spin": {"all_electron_a_in_HSE06_MHz": -255, "VASP's_error_percent": {"HSE06": -12, "r²SCAN": -9, "PBEsol": -10}}, "VASP's_error_in_b_in_HSE06_percent": 0}}}, "about_the_shells": "No symmetry was imposed on the runs. The approximate point group has those of the crystal's operations that keep the nearby atoms within 0.07 Å (0.2 Å in a flexible network, if its bonds match), and the main spins and their couplings within 15%, in HSE06 or on a mesh if one was run. Spins and tensors are averaged over it, since the supercell and its k-point often have less symmetry than the defect. Where they split like nuclei by more than that, the group found is too low. A shell is the nuclei of one element that lie about as far from the defect's middle and whose principal values match within about 5% of the largest, by symmetry or by chance. Its values are their mean, and its place, neighbours and axis are those of one of them. Only the defect's own atoms, those with the most spin and the most strongly coupled are given, and none that lies nearly as close to the defect's image in the next cell. The values are for one frozen structure, whose spin can be gathered on fewer atoms than ESR finds. A real centre that hops or tunnels between like distortions shows their average, and one on another of the host's sites may differ.", "approximate_point_group": "C1", "shells": [{"nucleus": "³³S", "count": 1, "role": "the defect's own and the one with the most spin in HSE06", "place_Å": "0.14 -0.22 -0.45", "neighbours": "2 O at 2.34 to 2.60 Å and 4 Zr at 2.45 to 2.94 Å", "spin_on_each_atom": {"HSE06": 0.549, "DD-PBE0": 0.542, "r²SCAN": 0.53, "PBEsol": 0.492}, "spin_in_its_sphere_in_HSE06": {"s": 0.014, "p": 0.361, "d": 0.004}, "isotropic_a_MHz": {"HSE06": 28.0, "DD-PBE0": 24.8, "r²SCAN": 50.1, "PBEsol": 26.5}, "axial_b_MHz": {"HSE06": 58.7, "DD-PBE0": 58.0, "r²SCAN": 56.2, "PBEsol": 52.3}, "principal_values_in_HSE06_MHz": [145, -31.0, -30.4], "axis_of_b_in_HSE06": "-0.25 0.69 -0.68", "quadrupole_coupling_eQVzz/h_MHz": {"HSE06": -32.1, "DD-PBE0": -31.7, "r²SCAN": -29.9, "PBEsol": -28.6}, "η_in_HSE06": 0.17}, {"nucleus": "¹⁷O", "count": 1, "place_Å": "0.38 1.24 -2.27", "from_the_nearest_atom_with_the_most_spin_Å": 2.34, "neighbours": "3 Zr at 2.07 to 2.25 Å and 1 S at 2.34 Å", "spin_on_each_atom": {"HSE06": 0.276, "DD-PBE0": 0.273, "r²SCAN": 0.269, "PBEsol": 0.255}, "spin_in_its_sphere_in_HSE06": {"s": 0.008, "p": 0.239}, "isotropic_a_MHz": {"HSE06": -55.2, "DD-PBE0": -51.4, "r²SCAN": -65.0, "PBEsol": -36.3}, "core's_part_of_a_in_HSE06_MHz": 39.7, "axial_b_MHz": {"HSE06": -46.0, "DD-PBE0": -45.4, "r²SCAN": -44.4, "PBEsol": -40.1}, "principal_values_in_HSE06_MHz": [-147, -9.54, -8.82], "axis_of_b_in_HSE06": "-0.28 -0.60 0.75", "quadrupole_coupling_eQVzz/h_MHz": {"HSE06": -3.28, "DD-PBE0": -3.25, "r²SCAN": -3.2, "PBEsol": -2.98}, "η_in_HSE06": 0.29}, {"nucleus": "¹⁷O", "count": 1, "place_Å": "1.69 -2.00 1.15", "from_the_nearest_atom_with_the_most_spin_Å": 2.86, "neighbours": "4 Zr at 2.18 to 2.28 Å", "spin_on_each_atom": {"HSE06": 0.047, "DD-PBE0": 0.048, "r²SCAN": 0.051, "PBEsol": 0.055}, "spin_in_its_sphere_in_HSE06": {"s": 0.002, "p": 0.036}, "isotropic_a_MHz": {"HSE06": -17.0, "DD-PBE0": -16.4, "r²SCAN": -19.4, "PBEsol": -13.8}, "core's_part_of_a_in_HSE06_MHz": 5.84, "axial_b_MHz": {"HSE06": -7.15, "DD-PBE0": -7.27, "r²SCAN": -7.83, "PBEsol": -7.94}, "principal_values_in_HSE06_MHz": [-31.3, -9.9, -9.85], "axis_of_b_in_HSE06": "-0.57 0.62 -0.54", "quadrupole_coupling_eQVzz/h_MHz": {"HSE06": -0.66, "DD-PBE0": -0.66, "r²SCAN": -0.66, "PBEsol": -0.69}, "η_in_HSE06": 0.26}, {"nucleus": "¹⁷O", "count": 1, "place_Å": "-0.86 -2.61 -0.47", "from_the_nearest_atom_with_the_most_spin_Å": 2.6, "neighbours": "3 Zr at 2.08 to 2.16 Å", "spin_on_each_atom": {"HSE06": 0.025, "DD-PBE0": 0.026, "r²SCAN": 0.029, "PBEsol": 0.033}, "spin_in_its_sphere_in_HSE06": {"s": 0.001, "p": 0.02}, "isotropic_a_MHz": {"HSE06": -5.94, "DD-PBE0": -5.72, "r²SCAN": -7.05, "PBEsol": -4.6}, "core's_part_of_a_in_HSE06_MHz": 3.38, "axial_b_MHz": {"HSE06": -4.33, "DD-PBE0": -4.46, "r²SCAN": -4.98, "PBEsol": -5.17}, "principal_values_in_HSE06_MHz": [-14.6, -1.72, -1.5], "axis_of_b_in_HSE06": "0.57 0.77 0.28", "quadrupole_coupling_eQVzz/h_MHz": {"HSE06": -1.29, "DD-PBE0": -1.25, "r²SCAN": -1.14, "PBEsol": -1.06}, "η_in_HSE06": 0.66}, {"nucleus": "¹⁷O", "count": 1, "place_Å": "-1.12 -1.48 1.99", "from_the_nearest_atom_with_the_most_spin_Å": 3.03, "neighbours": "3 Zr at 2.07 to 2.17 Å", "spin_on_each_atom": {"HSE06": 0.026, "DD-PBE0": 0.027, "r²SCAN": 0.027, "PBEsol": 0.03}, "spin_in_its_sphere_in_HSE06": {"s": 0.001, "p": 0.019}, "isotropic_a_MHz": {"HSE06": -6.14, "DD-PBE0": -5.85, "r²SCAN": -7.35, "PBEsol": -4.47}, "core's_part_of_a_in_HSE06_MHz": 3.08, "axial_b_MHz": {"HSE06": -3.93, "DD-PBE0": -3.96, "r²SCAN": -4.14, "PBEsol": -4.16}, "principal_values_in_HSE06_MHz": [-14.0, -2.25, -2.18], "axis_of_b_in_HSE06": "-0.34 -0.35 0.87", "quadrupole_coupling_eQVzz/h_MHz": {"HSE06": 1.67, "DD-PBE0": 1.61, "r²SCAN": 1.42, "PBEsol": 1.33}, "η_in_HSE06": 0.51}, {"nucleus": "⁹¹Zr", "count": 1, "place_Å": "1.23 1.98 -0.32", "from_the_nearest_atom_with_the_most_spin_Å": 2.45, "neighbours": "6 O at 2.06 to 2.27 Å and 1 S at 2.45 Å", "spin_on_each_atom": {"HSE06": 0.012, "DD-PBE0": 0.012, "r²SCAN": 0.013, "PBEsol": 0.015}, "spin_in_its_sphere_in_HSE06": {"s": 0.001, "p": 0.001, "d": 0.005}, "isotropic_a_MHz": {"HSE06": -5.69, "DD-PBE0": -5.62, "r²SCAN": -5.58, "PBEsol": -5.76}, "axial_b_MHz": {"HSE06": -3.16, "DD-PBE0": -3.18, "r²SCAN": -3.15, "PBEsol": -3.34}, "principal_values_in_HSE06_MHz": [-12.0, -2.81, -2.25], "axis_of_b_in_HSE06": "0.46 0.86 -0.23", "quadrupole_coupling_eQVzz/h_MHz": {"HSE06": 34.9, "DD-PBE0": 34.9, "r²SCAN": 34.8, "PBEsol": 34.7}, "η_in_HSE06": 0.95}, {"nucleus": "⁹¹Zr", "count": 1, "place_Å": "-2.13 -0.98 0.14", "from_the_nearest_atom_with_the_most_spin_Å": 2.47, "neighbours": "6 O at 2.07 to 2.20 Å and 1 S at 2.47 Å", "spin_on_each_atom": {"HSE06": -0.001, "DD-PBE0": -0.001, "r²SCAN": -0.003, "PBEsol": 0.002}, "spin_in_its_sphere_in_HSE06": {"s": -0.001, "p": -0.001, "d": -0.003}, "isotropic_a_MHz": {"HSE06": 9.55, "DD-PBE0": 8.46, "r²SCAN": 10.3, "PBEsol": 6.63}, "axial_b_MHz": {"HSE06": 0.64, "DD-PBE0": 0.61, "r²SCAN": 0.76, "PBEsol": 0.43}, "principal_values_in_HSE06_MHz": [10.8, 9.08, 8.75], "axis_of_b_in_HSE06": "0.72 0.60 -0.36", "quadrupole_coupling_eQVzz/h_MHz": {"HSE06": 26.7, "DD-PBE0": 26.6, "r²SCAN": 26.3, "PBEsol": 26.1}, "η_in_HSE06": 0.49}, {"nucleus": "¹⁷O", "count": 1, "place_Å": "-2.60 0.59 -1.24", "from_the_nearest_atom_with_the_most_spin_Å": 2.95, "neighbours": "4 Zr at 2.14 to 2.33 Å", "spin_on_each_atom": {"HSE06": 0.013, "DD-PBE0": 0.013, "r²SCAN": 0.015, "PBEsol": 0.016}, "spin_in_its_sphere_in_HSE06": {"s": 0.001, "p": 0.01}, "isotropic_a_MHz": {"HSE06": -6.1, "DD-PBE0": -5.99, "r²SCAN": -6.91, "PBEsol": -5.62}, "core's_part_of_a_in_HSE06_MHz": 1.61, "axial_b_MHz": {"HSE06": -2.2, "DD-PBE0": -2.24, "r²SCAN": -2.48, "PBEsol": -2.5}, "principal_values_in_HSE06_MHz": [-10.5, -3.98, -3.83], "axis_of_b_in_HSE06": "0.93 -0.27 0.24", "quadrupole_coupling_eQVzz/h_MHz": {"HSE06": -0.82, "DD-PBE0": -0.81, "r²SCAN": -0.78, "PBEsol": -0.75}, "η_in_HSE06": 0.89}], "agreement_between_methods": {"about": "Each is against HSE06. The overlap is 1 − Σ|s − s′|/Σ(|s| + |s′|) over all atoms, and is 1 where their spins are the same. The counts and the mean are over the shells above that have a principal value of 5 MHz or more in HSE06, and the mean is of the changes' sizes, in the principal value whose axis lies nearest to that of HSE06's largest. DD-PBE0 has nearly HSE06's share of exact exchange in this host, so their agreement is little test.", "DD-PBE0": {"overlap_of_the_atoms'_spins": 0.99, "shells_with_the_same_sign_of_a": "8 of 8", "same_strongest_shell": true, "mean_change_in_the_largest_principal_value_percent": 3}, "r²SCAN": {"overlap_of_the_atoms'_spins": 0.97, "shells_with_the_same_sign_of_a": "8 of 8", "same_strongest_shell": false, "mean_change_in_the_largest_principal_value_percent": 10}, "PBEsol": {"overlap_of_the_atoms'_spins": 0.92, "shells_with_the_same_sign_of_a": "8 of 8", "same_strongest_shell": false, "mean_change_in_the_largest_principal_value_percent": 10}}, "host_crystal": {"space_group": "P2_1/c", "primitive_cell_Å": ["5.1534 0.0000 -0.0098", "0.0000 5.2249 0.0000", "-0.8617 0.0000 5.2606"], "supercell_matrix": [[-1, -2, -1], [1, -2, 1], [-2, 1, 1]], "nearest_image_Å": 12.5}, "run_times": ["a rough start in PBEsol or PBEsol+U, an HSE06 relaxation, and the couplings in HSE06 and then in the three other methods, in VASP (144 atoms): 9,733 s on 16 vCPUs (Intel Xeon)."]}